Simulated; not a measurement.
{"formula": "FeGa2Cl8", "space_group": "C2/c", "property": "magnetic ground state among collinear orders", "method": {"name": "r²SCAN+U+rVV10 (U = 2.5 eV on Fe)", "program": "dft", "known_error": "On oxides and halides with a U in our tests, it told rightly whether a magnet has a net moment or is an antiferromagnet in 158 of 184, missed measured ordered moments by 0.3 μB on average, and gave an order to 10 of 11 that really have none. Its competing phases and elements may have used any of our builds. Put on one zero, their energies agreed within 0.13 meV per atom in nine of ten, but about one magnetic run in fifty ended in another state."}, "notes": ["The moments are spins alone, and a site's is that within a sphere whose radius is about 0.4 of its atom's shortest bond.", "A label such as Cl1 counts that element's sites, in the structure's order.", "In our tests on five chlorides and bromides, the gap in r²SCAN with a U was up to 1.5 eV too narrow."], "caution": "Some of these results are doubtful; see the notes after them.", "structure": {"cell": {"a": 16.989, "b": 7.458, "c": 11.681, "beta": 131.79}, "sites": [["Fe", "4e", 0, -0.0118, 0.25], ["Ga", "8f", 0.0908, 0.2559, 0.5369], ["Cl", "8f", 0.0715, 0.226, 0.1903], ["Cl", "8f", 0.0899, 0.2529, 0.7252], ["Cl", "8f", 0.1593, 0.0082, 0.5298], ["Cl", "8f", 0.1657, 0.4949, 0.5522]], "relaxed_in": "r²SCAN+U+rVV10 (U = 2.5 eV on Fe)", "starting_structure": "a guess, made by putting other elements into another crystal's structure, and relaxing or resizing it with learned potentials"}, "values": {"magnetic_order": "antiferromagnetic", "kind_of_order_is_decided_in_this_method": false, "net_moment_μB_per_formula_unit": 0.0, "site_moments_μB": {"Fe": [3.63, -3.63], "Cl1": [0.03, -0.03]}, "list_of_orders": [{"order": "spins opposed in all of the Fe–Fe pairs at 5.84 Å and half at 7.26 Å", "energy_meV_per_magnetic_atom": -0.3}, {"order": "the ground state's order (spins opposed in all of the Fe–Fe pairs at 5.84 Å and all at 7.26 Å)", "energy_meV_per_magnetic_atom": -0.3}, {"order": "spins opposed in half of the Fe–Fe pairs at 5.84 Å and all at 7.26 Å", "energy_meV_per_magnetic_atom": -0.3}, {"order": "spins opposed in half of the Fe–Fe pairs at 5.84 Å and none at 7.26 Å", "energy_meV_per_magnetic_atom": -0.2}, {"order": "parallel spins", "energy_meV_per_magnetic_atom": 0}]}, "ground_state": {"method": "r²SCAN+U+rVV10", "program": "dft", "energy_above_hull_meV_per_atom": 0}, "notes_on_the_results": {"notes": ["By their coarse meshes of k-points, the list's energies can be several meV off.", "The lowest orders that were compared lie within 1 meV per magnetic atom of each other, so in this method the crystal would order only below about 10 K, if at all, unless other pairs of spins couple more strongly.", "The magnetic order is undecided, since the lowest states are too close to rank with confidence. One of them has a net moment of 4.0 μB per formula unit, and the values are for another. Spins are opposed in all of the Fe–Fe pairs at 5.84 Å and in all at 7.26 Å. The spins form alternating (001) layers, 4.4 Å apart.", "This is the lowest state found from 15 collinear starts. The list's distances and energies, per Fe, are from rougher runs with fewer k-points, on the structure relaxed from parallel spins. With the full k-points, and relaxed only where that promised a gain, this state lies 0.3 meV per Fe below parallel spins. Relaxing this order promised next to no gain, so its structure is the one to which the parallel start relaxed. The gap depends on the order: in r²SCAN+U+rVV10 and on the same k-points, another state, with a net moment of 4.0 μB per formula unit, has a gap that is 0.10 eV narrower. The list leaves out further states, from −0.2 up.", "The electrons with a U may settle in several states, and this is the lowest that a search found in this cell."]}}